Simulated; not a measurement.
{"film": "HfN", "face": "HfN(100)", "precursor": "HfCp2Cl2", "co_reactants": ["N2H4"], "abbreviations": {"CpH": "cyclopentadiene, C5H6", "Cp": "cyclopentadienyl, C5H5"}, "about": "A calculated cycle of thermal atomic layer deposition (ALD), in growth on one face of the film itself, so it says nothing of nucleation on another material. Its values are calculated, and use a measurement only where they say so. The precursor and the process may never have been tried, and volatility wasn't calculated. * marks an adsorbed species, (g) a gas and (s) a solid. Formulas show which atoms are joined, and no multiple bonds.", "caveat": "In rev-vdW-DF2's tests of this slab with Cl, CO and an adatom, a finer k-mesh than the energies' moved an energy of adsorption by up to 0.02 eV (1.1%), a wider cell (where the site was the same) by 0.01 eV (0.6%), and more held layers by 0.07 eV (3.0%), where the percentages are of those energies' mean size. Its low work function can bring the program's warning of density in the vacuum, but 7.5 Å more vacuum moved the energies of NH₃, NH₂ and Br by at most 0.001 eV (0.1% of their binding). Vibrations are taken on a rigid slab, so by the reduced mass the stretch of a bond to one of its N, other than H's, can be a quarter or more too low.", "series": ["Thermal ALD on HfN(100) with N2H4, in which the metal's precursor changes", "Thermal ALD on HfN(100) from HfCp2Cl2, in which the co-reactant changes", "Thermal ALD from HfCp2Cl2 and N2H4, in which the film or its face changes"], "conditions": "HfCp2Cl2 at 10 Pa for 2 s, then N2H4 at 100 Pa for 10 s, each followed by 5 s in vacuum.", "method": {"slab": "The slab was cut from the crystal at rev-vdW-DF2's lattice (a = 4.529 Å), and is 6.9 Å thick, with its lowest 50% of atoms held and Hf and N outermost. In rev-vdW-DF2 it had the lowest surface energy of 6 endings with the film's own formula, of 6 low-index faces that aren't polar, each in its smallest cell.", "dft": "Plane-wave PAW DFT in our DFT code. Each adsorbed fragment and each step was calculated alone on a slab about 11 to 14 Å wide. Learned potentials proposed poses and paths, and rev-vdW-DF2 gave the structures and the adsorbates' harmonic vibrations. r²SCAN+rVV10, optB88-vdW and RPBE are single points on those. optB88-vdW is close kin to rev-vdW-DF2, so their agreement shows little. RPBE has no dispersion, and can leave a molecule unbound on those structures, which acts as a false barrier to its landing, so its kinetics means little for bulky precursors.", "network": "The steps were listed by rule: the loss of each ligand, the scissions of small fragments, chosen transfers of H and of ligands, and the ways to volatile products. A step outside that list may be faster. A metal complex or silane that any of our cycles doses is taken only in the pose in which it lands, even where a step makes it on the face. Some have a form that is lower by 0.2 to about 2 eV, so such a step can be far too slow. A larger ligand breaks down only by the one or two routes that a rough search with the learned potential PET-MAD found easiest, and takes H in one order. That choice matters: for one Ru precursor, adding other cycles' carbon fragments cut the growth 7 to 600 times, and the precursor's own deposition thousands of times. On a nitride the metal can also take one NH3, or a fragment of it, which may have fewer H as ligands leave. It keeps that while its other ligands leave in one assumed order. The metal and its N then join a nitride as at a kink, bare or with one adsorbed O, or in the further run with one halogen, and nitrides can grow in every run. No N bridges two adsorbed metal atoms, and the slab's own N can be bonded to, but leaves only by way of the solid. An amine or a hydrazine gives the metal N only by breaking on the face. For crowding, species with only N, H and the metal count as a co-reactant's, whichever reactant brought their N.", "rates": "Harmonic transition-state theory, on the adsorbates' own modes less a saddle's lowest, with those under 50 cm⁻¹ raised to that, and ideal gases with their full entropy. There's no tunnelling, and equivalent paths count once. Diffusion and a molecule's landing in its adsorbed state are assumed to have no barrier. An atom joins or leaves a solid, with no barrier, as a bare adatom. On a flat face a lone one usually lies well above the solid, so the last ligand may leave more easily at a real step or island. A metal atom can also do so with one of the face's O, as at a kink, and in a further run with one halogen. Either can give etching, which may or may not be real. Where DFT's layers of a compound film's own elements, or of Al or Zn, gather into islands, atoms also pass straight between those and the solids, which can speed etching as well as growth, though a step's values are a lone adatom's. Other atoms first have to leave theirs.", "simulation": "Our own mean-field rate equations, with 15 sites a nm² and nothing fitted to measurements, ran from the clean face for up to 100 cycles. Residues can go on building up for thousands, so even a growth that isn't marked as still changing may later fall, or stop. By-products never return, one with a metal, Si or B but no C or H leaves no faster than its vapour pressure in that functional allows (where it isn't also a reactant, and the calculated solids and 100 Pa of O2 can make it up; RPBE's is often many powers of ten above the others', and can give false etching), and the face keeps its structure. In a cycle, residues stay on top and block the face, and a solid that their chemical potentials favour is only noted. The precursor was also run by itself, on the steps that all its cycles on this face share, and once more with its metal's carbides, nitrides, oxides and phosphides free to grow and one atomic layer of the film within reach. Any carbon of its own can also become graphite, with no barrier, in a third such run, and in no other. In those three its own O, and its N except on a nitride, are crowded as its other fragments are. No other solid has a surface of its own, so the model can miss the growth of an oxide that ends a real window. The cycles ended sooner only where they repeated exactly, or were very slow to integrate. Any others are marked as still changing if their deposit varied by over 5% plus 0.005 atoms a nm² in the last 30, unless they swing. A swing's mean can depend on the time steps. The metal and each calculated compound of the film's two elements can grow, with no barrier to nucleation or to mixing, though a bare metal atom reaches a compound only through its pure solid, and one atomic layer of the earlier film can react in each cycle, or in the whole of a reactant's run by itself. Many windows rest on that depth. Bare foreign adatoms that are under 1e-20 a site name no solid, unless the face also holds islands of them, or bare carbon chains.", "crowding": "A fragment's binding weakens as in DFT's layers of it, or of one with the same two or more atoms other than H, and steeply beyond the densest, which a small cell can make too sharp for a large ligand. Any other, and NH3, is raised by the layer's spreading pressure times its van der Waals footprint, and if it's volatile by at most its binding. Any attraction in DFT's layers is left out, unless single atoms gather into islands. A gas with a calculated vapour pressure counts as volatile above 1e-4 Pa, a sharp switch that can itself start or stop the growth. Only this cycle's own layers lend their curves, so another cycle on this face may crowd the same fragment differently. A molecule that may lie on top of the layer takes almost no room, so one that evaporates slowly can pile up past a layer. A metal complex's saddle is raised as its reactants are, and any other by the mean of its two sides. There are no hydrogen bonds between unlike species, so NH3 and H2O are hindered too much. In 5678 of our rev-vdW-DF2 calculations of a fragment or a saddle in a layer of another, made after this rule was chosen, the mean rise was 0.52 eV, and 0.80 eV by this rule, whose mean error was 0.50 eV (77% of the rises' mean size). 40% of those layers were of O, CO, Cl or F, and 75% on pure metals. A full layer can jam, since a step's products need their whole size in it, which can give a false lack of growth. Growth can be very sensitive to those sizes: making one residue 7% smaller cut one cycle's a hundredfold, and giving fragments that differ only in H their own sizes, in place of one, moved some onsets by over 200 K, in several functionals alike. The model also assumes that H crowds only H, that bare metal atoms crowd only each other, that a co-reactant's own O, N, halogen, Si, B, Al or Zn species crowd only each other (but for O beside a halide or oxide precursor), and that all the rest crowd each other. In DFT's layers those groups do crowd each other. The assumption stands in for a real layer's defects and for reactions on top of it, so the groups' amounts can add up to more than a real face holds. One further run has a single group. Where a layer was calculated in two cells, and its lone fragment binds more strongly in the wider one than in the narrower, that gain is left out, as is any smaller repulsion."}, "checks_against_measurements": ["This model missed our pass mark against published processes (70% of each outcome right, and temperatures within 50 K, better than guessing their median and 75% in order). So did an earlier version, whose cases guided its changes. It ran at its own doses, on flat faces, and is fitted to no case, but wasn't built blind to any. Growth counted, self-limited or not, at any temperature that the paper tried, unless one foreign solid stayed favoured. The figures are rev-vdW-DF2's. Its new cases are too few for a pass. Of 6 processes that grew the metal, it grew it in 3, but all of those are just old cases with one more dose. In 6 that grew an oxide or a nitride, it grew no metal, but nothing else either. For 7 precursors, its temperatures of decomposition were a mean 219 K from the published ones (42% of the absolute temperature; +162 K with its sign), or 120 K (23%; +40 K) if their carbon can become graphite, against 85 K for guessing their median. Many of the published ones are only upper bounds, and one is disputed. On the old cases, which are no test of the changes, it grew the metal in 19 of the 24 that did (RPBE in 4, and rev-vdW-DF2 in 2 if every adsorbate crowds every other), and wrongly in 3 of the 11 that didn't. It was off by 78 K (16%; +58 K) in 18 lowest reported temperatures of growth, against 47 K for guessing, and by 267 K (50%; +255 K) in 8 of decomposition, or 126 K (24%; +37 K) with graphite, against 86 K. Temperatures outside 50 to 650 °C count as those ends, and without graphite 9 of the 15 precursors didn't decompose below 650 °C. Most of the processes that grew the metal burn the ligands of Ru, Rh or Ir, and none confirms the model's growth from a chloride, or of a silicide or an aluminide.", "The model also missed our pass mark on published processes for Co, Cu, Ni, Pt, W and four nitrides, with no silicide or aluminide among them. They were listed beforehand, but the model was then changed after runs on closely related cycles, and a few weren't calculated. In rev-vdW-DF2 it grew the metal in 13 of 15 that did (7 if every adsorbate crowds every other, and 4 in RPBE), though two of those were only a Cu precursor's own decomposition. The count stayed at 13 until more of nitrogen's steps were added, which made it 14, but that came after these results had been seen, so the gain is no test. It grew the metal in just 2 of 12 more that had been set aside as poorer tests. It grew a conducting nitride in 2 of 10 that did, and only from 450 °C. Of 28 that gave an oxide, another nitride or nothing, it wrongly grew the conductor in 11 (4 with that crowding), and nothing in 14. With O₂ or O₃ as the only co-reactant, all 12 processes of Co, Cu, Ni and W really gave oxides, but it gave the metal in 7. It was off by a mean 122 K (23% of the absolute temperature; +89 K with its sign) in 11 lowest reported temperatures of growth, most of all on the nitrides, against 79 K for guessing their median. In 11 temperatures of decomposition, many only bounds and none on Cu or Ni, it was off by 264 K (51%; +264 K), or 135 K (26%; +84 K) with graphite, against 66 K. Those figures count as 650 °C the 2 that didn't grow below that, and the 7 that didn't decompose (1 with graphite).", "Against the tabulated enthalpies of 26 whole reactions of 12 precursors (halides, carbonyls and RuO₄), for each molecule of precursor, the mean absolute error was 1.57 eV (47% of the mean size) in rev-vdW-DF2, 1.59 (47%) in r²SCAN+rVV10, 1.94 (57%) in optB88-vdW and 1.76 (52%) in RPBE. Every one was too far uphill in every method, so the methods' spread doesn't show this error. VASP repeated three of them in all but RPBE, and was a further 0.05 to 0.36 eV uphill (2% to 13% of the error). In rev-vdW-DF2, 93 differences between them of over 0.3 eV (5.1 on average) were 15% off, and 95% had the right sign. So rev-vdW-DF2 missed our pass mark (0.5 eV and 15%). For 3 that burn two precursors' ligands, the mean absolute error was 5.53 eV (8.9% of the mean size) in rev-vdW-DF2, 4.46 (7.1%) in r²SCAN+rVV10, 5.67 (9.1%) in optB88-vdW and 4.88 (7.8%) in RPBE. So rev-vdW-DF2 missed our pass mark (the same).", "Against 15 barriers of small molecules on Ru, Rh, Ir and NiAl, derived from measurements (three are those of functionals that match molecular beams, one of them RPBE), the mean absolute error was 0.41 eV (46% of the mean size) in rev-vdW-DF2, 0.50 (55%) in r²SCAN+rVV10, 0.35 (39%) in optB88-vdW and 0.16 (18%) in RPBE. On average rev-vdW-DF2 put the 7 from the gas 0.56 eV (77%) too low, the 5 splittings on the surface 0.29 eV (31%) too low and the 3 recombinations 0.28 eV (22%) too high. In rev-vdW-DF2, 29 differences between them of over 0.2 eV (0.87 on average) were 58% off, and 86% had the right sign. So rev-vdW-DF2 missed our pass mark (0.2 eV and 25%, with differences under 50% off and 85% right in sign). RPBE met it. Trends between faces are barely tested. No measured case had a halogen, a precursor or a large ligand, or was on Mo or a silicide.", "Against 9 binding energies of H, O and small molecules on Ru, Rh and Ir, derived from measurements, the mean absolute error was 0.33 eV (29% of the mean size) in rev-vdW-DF2, 0.49 (43%) in r²SCAN+rVV10, 0.33 (29%) in optB88-vdW and 0.29 (25%) in RPBE. In rev-vdW-DF2, all of them were too strong. RPBE's error is mostly that of NH₃ and two alkanes, which it binds too weakly or not at all. In rev-vdW-DF2, 7 differences between them of over 0.2 eV (0.61 on average) were 25% off, and 100% had the right sign. So rev-vdW-DF2 missed our pass mark (0.2 eV and 25%, with differences under 50% off and 85% right in sign). Trends between faces are barely tested. No measured case had a halogen, a precursor or a large ligand, or was on Mo or a compound."], "this_network": {"fragments": 118, "steps": {"with a saddle": 211, "with no saddle on their lowest proposed path": 1, "with an estimated top": 27, "dropped, since a fragment of theirs falls apart by itself": 3, "left out for want of a value": 3}, "layers": 15, "left_out": ["Hf(NH2)Cp2Cl2* + H* → Hf(NH2)Cp2Cl* + HCl*", "HfCp2(NH)Cl2* + H* → HfCp2(NH)Cl* + HCl*", "HfCl2* + H* → HfCl* + HCl*"]}, "how_steps_are_given": "Each functional's list is the reaction energy and the barrier (electronic, in eV), and log10 of the rate constant per second at 200, 300 and 400 °C. All are for the bare face, and count from reactants that lie apart, so crowding changes them. A rate is the constant times each reactant's coverage, and a landing's is for one site at its dose's pressure. The bonds and the prefactor are rev-vdW-DF2's, and the prefactor goes with the electronic barrier at 300 °C. The lists of fastest steps rank only scissions, chosen transfers and desorption, and not additions or most other reverse steps, which may be faster.", "cycle": {"simulation": "rev-vdW-DF2's at 425 °C", "outcome": "self-limited growth, off the film's composition", "its last cycle's balance for each Hf atom, to two figures, without traces but with side reactions, which an endless supply of gas can make huge": "HfCp2Cl2(g) + 1e+07 N2H4(g) → 0.33 Hf3N4(s) + 0.47 CpH(g) + 1.5 CH3CCH(g) + 1.5 C2H2(g) + 0.47 NHNH(g) + 1.6e+06 H2(g) + 4e+06 N2(g) + 2 HCl(g) + 1.3e+07 NH3(g)", "route": "One closed route along that cycle's net flows, for one unit of Hf3N4. Others run beside it, so its net reaction needn't be the balance.", "net": {"reaction": "3 HfCp2Cl2(g) + 21/4 N2H4(g) → Hf3N4(s) + 6 CpH(g) + 3/2 H2(g) + 9/4 N2(g) + 6 HCl(g) + 2 NH3(g)", "electronic energy, and free energy at 200, 300 and 400 °C with each gas at 1 bar, in eV": {"rev-vdW-DF2": [1.01, -7.02, -8.33, -9.65], "r²SCAN+rVV10": [1.67, -6.37, -7.68, -8.99], "optB88-vdW": [0.8, -7.24, -8.55, -9.86], "RPBE": [0.74, -7.29, -8.61, -9.92]}, "agreement": "The functionals agree on the sign at 300 °C, where they differ by up to 0.93 eV, or 11% of its mean size."}, "doses": [{"dose": "HfCp2Cl2", "sum": "3 HfCp2Cl2(g) → 3 HfH(cyclo[CCHCHCHCH])Cl* + 3 cyclo[CCHCHCHCH]* + 3/2 H2(g) + 3 Cl*", "steps": [{"step": "HfCp2Cl2(g) → HfCp2Cl2*", "times": "3", "rev-vdW-DF2": [-1.76, 0.0, 3.6, 3.6, 3.5], "r²SCAN+rVV10": [-2.26, 0.0, 3.6, 3.6, 3.5], "optB88-vdW": [-2.0, 0.0, 3.6, 3.6, 3.5], "RPBE": [-0.6, 0.0, 3.6, 3.6, 3.5]}, {"step": "HfCp2Cl2* → Hf(cyclo[CCHCHCHCH])CpCl2* + H*", "times": "3", "rev-vdW-DF2": [-1.71, 0.33, 9.7, 10.1, 10.4], "r²SCAN+rVV10": [-2.08, 0.27, 10.3, 10.6, 10.8], "optB88-vdW": [-1.86, 0.33, 9.8, 10.1, 10.4], "RPBE": [-0.55, 0.71, 5.7, 6.8, 7.6], "bonds_at_the_saddle": "C–H 1.46 Å", "log10_prefactor": 13.0}, {"step": "Hf(cyclo[CCHCHCHCH])CpCl2* → HfCpCl2* + cyclo[CCHCHCHCH]*", "times": "3", "rev-vdW-DF2": [0.57, 1.29, -1.0, 1.4, 3.2], "r²SCAN+rVV10": [0.52, 1.3, -1.1, 1.3, 3.1], "optB88-vdW": [0.55, 1.24, -0.4, 1.9, 3.5], "RPBE": [0.28, 0.92, 2.9, 4.7, 5.9], "bonds_at_the_saddle": "Hf–C 2.61 Å", "log10_prefactor": 12.8}, {"step": "HfCpCl2* → HfCpCl* + Cl*", "times": "3", "rev-vdW-DF2": [0.04, 0.48, 7.2, 8.1, 8.7], "r²SCAN+rVV10": [-0.1, 0.44, 7.6, 8.4, 9.0], "optB88-vdW": [-0.01, 0.44, 7.6, 8.4, 9.0], "RPBE": [-0.15, 0.53, 6.7, 7.7, 8.3], "bonds_at_the_saddle": "Hf–Cl 3.37 Å", "log10_prefactor": 12.3}, {"step": "HfCpCl* + cyclo[CCHCHCHCH]* → Hf(cyclo[CCHCHCHCH])CpCl*", "times": "3", "rev-vdW-DF2": [-0.8, 0.49, 7.1, 8.0, 8.6], "r²SCAN+rVV10": [-0.67, 0.5, 7.0, 7.9, 8.6], "optB88-vdW": [-0.74, 0.51, 6.9, 7.8, 8.4], "RPBE": [-0.67, 0.69, 5.0, 6.3, 7.2], "bonds_at_the_saddle": "Hf–C 4.12 Å", "log10_prefactor": 12.3}, {"step": "Hf(cyclo[CCHCHCHCH])CpCl* + H* → HfH(cyclo[CCHCHCHCH])CpCl*", "times": "3", "rev-vdW-DF2": [-0.47, 0.31, 9.5, 10.1, 10.5], "r²SCAN+rVV10": [-0.41, 0.4, 8.5, 9.3, 9.8], "optB88-vdW": [-0.44, 0.33, 9.3, 9.9, 10.4], "RPBE": [-0.4, 0.28, 9.8, 10.3, 10.7], "bonds_at_the_saddle": "Hf–H 3.14 Å", "log10_prefactor": 12.8}, {"step": "HfH(cyclo[CCHCHCHCH])CpCl* → HfH(cyclo[CCHCHCHCH])Cl* + (Cp)*", "times": "3", "rev-vdW-DF2": [-0.05, 0.84, 3.5, 5.0, 6.1], "r²SCAN+rVV10": [-0.1, 0.88, 3.0, 4.6, 5.8], "optB88-vdW": [-0.06, 0.83, 3.5, 5.1, 6.2], "RPBE": [-0.16, 0.77, 4.2, 5.6, 6.6], "bonds_at_the_saddle": "Hf–C 2.75 Å", "log10_prefactor": 12.4}, {"step": "(Cp)* → cyclo[CCHCHCHCH]* + H*", "times": "3", "rev-vdW-DF2": [0.37, 1.6, -3.6, -0.8, 1.1], "r²SCAN+rVV10": [0.07, 1.48, -2.3, 0.2, 2.0], "optB88-vdW": [0.23, 1.56, -3.1, -0.5, 1.4], "RPBE": [0.3, 1.57, -3.2, -0.5, 1.3], "bonds_at_the_saddle": "C–H 1.68 Å", "log10_prefactor": 13.2}, {"step": "2 H* → H2*", "times": "3/2", "rev-vdW-DF2": [0.57, 1.15, 0.9, 3.0, 4.5], "r²SCAN+rVV10": [0.92, 1.37, -1.5, 1.1, 2.9], "optB88-vdW": [0.73, 1.28, -0.5, 1.8, 3.5], "RPBE": [0.76, 1.35, -1.2, 1.3, 3.0], "bonds_at_the_saddle": "H–H 1.17 Å", "log10_prefactor": 13.1}, {"step": "H2* → H2(g)", "times": "3/2", "rev-vdW-DF2": [0.15, 0.15, 12.4, 12.5, 12.6], "r²SCAN+rVV10": [0.22, 0.22, 11.7, 11.9, 12.1], "optB88-vdW": [0.16, 0.16, 12.3, 12.5, 12.5], "RPBE": [-0.05, 0.0, 13.0, 13.1, 13.1], "log10_prefactor": 13.9}]}, {"dose": "N2H4", "sum": "3 HfH(cyclo[CCHCHCHCH])Cl* + 3 cyclo[CCHCHCHCH]* + 21/4 N2H4(g) + 3 Cl* → Hf3N4(s) + 6 CpH(g) + 9/4 N2(g) + 6 HCl(g) + 2 NH3(g)", "steps": [{"step": "N2H4(g) → N2H4*", "times": "21/4", "rev-vdW-DF2": [-1.44, 0.0, 5.2, 5.1, 5.1], "r²SCAN+rVV10": [-1.6, 0.0, 5.2, 5.1, 5.1], "optB88-vdW": [-1.5, 0.0, 5.2, 5.1, 5.1], "RPBE": [-0.61, 0.0, 5.2, 5.1, 5.1]}, {"step": "N2H4* → NH2NH* + H*", "times": "21/4", "rev-vdW-DF2": [-0.71, 0.67, 7.0, 8.0, 8.7], "r²SCAN+rVV10": [-1.02, 0.65, 7.3, 8.2, 8.9], "optB88-vdW": [-0.89, 0.71, 6.6, 7.7, 8.4], "RPBE": [-0.9, 0.72, 6.5, 7.6, 8.4], "bonds_at_the_saddle": "N–H 1.39 Å", "log10_prefactor": 13.9}, {"step": "NH2NH* → NHNH* + H*", "times": "9/4", "rev-vdW-DF2": [-0.29, 1.02, 3.6, 5.1, 6.3], "r²SCAN+rVV10": [-0.49, 1.08, 2.9, 4.6, 5.8], "optB88-vdW": [-0.43, 0.99, 3.8, 5.3, 6.4], "RPBE": [-0.38, 1.09, 2.8, 4.5, 5.7], "bonds_at_the_saddle": "N–H 1.54 Å", "log10_prefactor": 14.1}, {"step": "NH2NH* → NH2* + NH*", "times": "3", "rev-vdW-DF2": [-1.36, 0.67, 7.0, 8.2, 9.0], "r²SCAN+rVV10": [-1.69, 0.71, 6.6, 7.8, 8.7], "optB88-vdW": [-1.54, 0.59, 7.9, 8.9, 9.6], "RPBE": [-1.55, 0.64, 7.4, 8.5, 9.3], "bonds_at_the_saddle": "N–N 1.89 Å", "log10_prefactor": 14.1}, {"step": "NHNH* → NHN* + H*", "times": "9/4", "rev-vdW-DF2": [0.34, 1.3, 0.6, 2.8, 4.3], "r²SCAN+rVV10": [0.17, 1.33, 0.3, 2.5, 4.1], "optB88-vdW": [0.23, 1.3, 0.7, 2.8, 4.4], "RPBE": [0.28, 1.33, 0.4, 2.6, 4.1], "bonds_at_the_saddle": "N–H 1.61 Å", "log10_prefactor": 14.2}, {"step": "NHN* → N2* + H*", "times": "9/4", "rev-vdW-DF2": [-0.25, 0.89, 5.3, 6.6, 7.6], "r²SCAN+rVV10": [-0.19, 0.91, 5.1, 6.5, 7.5], "optB88-vdW": [-0.29, 0.9, 5.2, 6.6, 7.5], "RPBE": [-0.56, 0.93, 4.9, 6.3, 7.3], "bonds_at_the_saddle": "N–H 1.42 Å", "log10_prefactor": 14.5}, {"step": "N2* → N2(g)", "times": "9/4", "rev-vdW-DF2": [0.69, 0.69, 8.0, 9.2, 9.9], "r²SCAN+rVV10": [0.78, 0.78, 7.1, 8.4, 9.3], "optB88-vdW": [0.75, 0.75, 7.4, 8.7, 9.5], "RPBE": [0.34, 0.34, 11.7, 12.2, 12.5], "log10_prefactor": 15.2}, {"step": "2 NH2* → NH3* + NH*", "rev-vdW-DF2": [1.08, 1.08, 3.5, 5.6, 7.1], "r²SCAN+rVV10": [1.15, 1.15, 2.7, 5.0, 6.6], "optB88-vdW": [1.06, 1.06, 3.7, 5.8, 7.3], "RPBE": [0.8, 0.8, 6.5, 8.1, 9.2], "bonds_at_the_saddle": "N–H 1.41 Å, N–H 1.25 Å", "log10_prefactor": 15.1}, {"step": "HfH(cyclo[CCHCHCHCH])Cl* + NH* → HfH(cyclo[CCHCHCHCH])(NH)Cl*", "times": "3", "rev-vdW-DF2": [-1.32, 0.31, 9.8, 10.4, 10.8], "r²SCAN+rVV10": [-1.31, 0.41, 8.8, 9.5, 10.1], "optB88-vdW": [-1.32, 0.34, 9.5, 10.1, 10.5], "RPBE": [-0.8, 0.58, 7.0, 8.0, 8.8], "bonds_at_the_saddle": "Hf–N 3.32 Å", "log10_prefactor": 13.1}, {"step": "HfH(cyclo[CCHCHCHCH])(NH)Cl* → HfH(cyclo[CCHCHCHCH])(NH)* + Cl*", "times": "3", "rev-vdW-DF2": [-0.02, 0.32, 8.2, 8.9, 9.4], "r²SCAN+rVV10": [-0.07, 0.32, 8.2, 8.9, 9.4], "optB88-vdW": [0.02, 0.35, 7.8, 8.6, 9.1], "RPBE": [-0.48, 0.06, 11.0, 11.2, 11.3], "bonds_at_the_saddle": "Hf–Cl 3.35 Å", "log10_prefactor": 11.7}, {"step": "NH2* + NH* → NH3* + N*", "rev-vdW-DF2": [1.4, 1.4, -1.7, 1.1, 3.0], "r²SCAN+rVV10": [1.51, 1.51, -2.9, 0.1, 2.2], "optB88-vdW": [1.45, 1.45, -2.3, 0.6, 2.6], "RPBE": [1.52, 1.52, -2.9, 0.0, 2.1], "bonds_at_the_saddle": "N–H 1.44 Å, N–H 1.26 Å", "log10_prefactor": 13.4}, {"step": "NH3* → NH3(g)", "times": "2", "rev-vdW-DF2": [1.07, 1.07, 4.5, 6.3, 7.5], "r²SCAN+rVV10": [1.17, 1.17, 3.4, 5.4, 6.7], "optB88-vdW": [1.11, 1.11, 4.1, 5.9, 7.2], "RPBE": [0.59, 0.59, 9.6, 10.5, 11.1], "log10_prefactor": 15.7}, {"step": "Cl* + H* → HCl(g)", "times": "6", "note": "No minimum was found for HCl*, whose pieces stand for it.", "rev-vdW-DF2": [2.85, 2.85, -15.3, -10.0, -6.4], "r²SCAN+rVV10": [3.38, 3.38, -20.9, -14.7, -10.3], "optB88-vdW": [3.08, 3.08, -17.7, -12.1, -8.1], "RPBE": [2.63, 2.63, -12.9, -8.1, -4.7], "log10_prefactor": 15.0}, {"step": "cyclo[CCHCHCHCH]* + H* → (Cp)*", "times": "6", "rev-vdW-DF2": [-0.37, 1.23, -0.8, 1.6, 3.2], "r²SCAN+rVV10": [-0.07, 1.41, -2.7, 0.0, 1.9], "optB88-vdW": [-0.23, 1.33, -1.8, 0.7, 2.5], "RPBE": [-0.3, 1.27, -1.2, 1.2, 2.9], "bonds_at_the_saddle": "C–H 1.68 Å", "log10_prefactor": 12.4}, {"step": "HfH(cyclo[CCHCHCHCH])(NH)* + (Cp)* → HfH(cyclo[CCHCHCHCH])Cp(NH)*", "times": "3", "rev-vdW-DF2": [-0.08, 0.8, 3.1, 4.6, 5.7], "r²SCAN+rVV10": [-0.04, 0.85, 2.5, 4.1, 5.3], "optB88-vdW": [-0.1, 0.8, 3.1, 4.6, 5.7], "RPBE": [-0.25, 0.89, 2.2, 3.9, 5.1], "bonds_at_the_saddle": "Hf–C 2.98 Å", "log10_prefactor": 11.7}, {"step": "HfH(cyclo[CCHCHCHCH])Cp(NH)* → Hf(cyclo[CCHCHCHCH])Cp(NH)* + H*", "times": "3", "rev-vdW-DF2": [0.41, 0.67, 6.4, 7.5, 8.3], "r²SCAN+rVV10": [0.37, 0.72, 5.9, 7.1, 8.0], "optB88-vdW": [0.4, 0.68, 6.3, 7.5, 8.3], "RPBE": [0.55, 0.76, 5.4, 6.8, 7.7], "bonds_at_the_saddle": "Hf–H 3.33 Å", "log10_prefactor": 13.4}, {"step": "Hf(cyclo[CCHCHCHCH])Cp(NH)* → HfCp(NH)* + cyclo[CCHCHCHCH]*", "times": "3", "rev-vdW-DF2": [1.03, 1.22, -1.0, 1.4, 3.0], "r²SCAN+rVV10": [0.89, 1.2, -0.7, 1.6, 3.2], "optB88-vdW": [0.96, 1.17, -0.4, 1.8, 3.4], "RPBE": [0.91, 0.95, 1.9, 3.7, 5.0], "bonds_at_the_saddle": "Hf–C 3.20 Å", "log10_prefactor": 12.1}, {"step": "HfCp(NH)* → HfCpN* + H*", "times": "3", "rev-vdW-DF2": [0.54, 1.02, 2.8, 4.5, 5.7], "r²SCAN+rVV10": [0.34, 1.03, 2.7, 4.4, 5.6], "optB88-vdW": [0.4, 1.04, 2.5, 4.3, 5.5], "RPBE": [0.43, 1.07, 2.3, 4.1, 5.3], "bonds_at_the_saddle": "N–H 1.46 Å", "log10_prefactor": 13.5}, {"step": "HfCpN* → HfN* + (Cp)*", "times": "3", "note": "Its top is the highest of several saddles.", "rev-vdW-DF2": [0.52, 0.86, 3.8, 5.3, 6.4], "r²SCAN+rVV10": [0.59, 0.92, 3.3, 4.9, 6.0], "optB88-vdW": [0.46, 0.82, 4.3, 5.8, 6.8], "RPBE": [0.77, 1.25, -0.3, 1.9, 3.5], "bonds_at_the_saddle": "Hf–C 2.98 Å", "log10_prefactor": 12.9}, {"step": "(Cp)* + H* → CpH*", "times": "6", "rev-vdW-DF2": [0.61, 1.42, -2.8, -0.2, 1.7], "r²SCAN+rVV10": [0.62, 1.52, -3.9, -1.1, 0.9], "optB88-vdW": [0.63, 1.44, -3.0, -0.4, 1.5], "RPBE": [0.65, 1.5, -3.7, -0.9, 1.0], "bonds_at_the_saddle": "C–H 1.68 Å", "log10_prefactor": 12.3}, {"step": "CpH* → CpH(g)", "times": "6", "rev-vdW-DF2": [1.72, 1.72, -0.3, 2.8, 5.0], "r²SCAN+rVV10": [2.26, 2.26, -6.1, -1.9, 1.0], "optB88-vdW": [1.93, 1.93, -2.5, 1.0, 3.5], "RPBE": [0.63, 0.63, 11.4, 12.5, 13.1], "log10_prefactor": 18.0}, {"step": "HfN* → HfN(s), as at a kink, with no saddle by assumption", "times": "3", "reaction_energy_eV": {"rev-vdW-DF2": -3.27, "r²SCAN+rVV10": -3.31, "optB88-vdW": -3.12, "RPBE": -2.89}}, {"step": "3 HfN(s) + N* → Hf3N4(s)", "reaction_energy_eV": {"rev-vdW-DF2": -1.29, "r²SCAN+rVV10": -1.35, "optB88-vdW": -1.24, "RPBE": -0.97}}]}]}, "competing_reactions": {"fastest_steps_of_each_reactant_and_ligand": {"HfCp2Cl2*": [{"step": "HfCp2Cl2* → HfCpCl2* + (Cp)*", "note": "Its top is the highest of several saddles.", "rev-vdW-DF2": [-1.51, 0.0, 11.9, 11.9, 11.9], "r²SCAN+rVV10": [-1.63, 0.02, 11.7, 11.7, 11.8], "optB88-vdW": [-1.53, 0.02, 11.6, 11.7, 11.7], "RPBE": [-0.56, 1.12, -0.1, 2.0, 3.5], "bonds_at_the_saddle": "Hf–C 2.54 Å", "log10_prefactor": 11.9}, {"step": "HfCp2Cl2* → Hf(cyclo[CCHCHCHCH])CpCl2* + H*", "values": "as above"}, {"step": "HfCp2Cl2* → HfCp2Cl* + Cl*", "rev-vdW-DF2": [-1.07, 0.63, 6.1, 7.2, 7.9], "r²SCAN+rVV10": [-1.3, 0.57, 6.7, 7.7, 8.3], "optB88-vdW": [-1.09, 0.61, 6.2, 7.3, 8.0], "RPBE": [-0.01, 0.79, 4.3, 5.7, 6.7], "bonds_at_the_saddle": "Hf–Cl 4.89 Å", "log10_prefactor": 12.7}, {"step": "HfCp2Cl2* → HfCp2Cl2(g)", "rev-vdW-DF2": [1.76, 1.76, -0.9, 2.2, 4.4], "r²SCAN+rVV10": [2.26, 2.26, -6.3, -2.2, 0.6], "optB88-vdW": [2.0, 2.0, -3.5, 0.1, 2.6], "RPBE": [0.6, 0.6, 11.3, 12.3, 13.0], "log10_prefactor": 17.7}], "N2H4*": [{"step": "N2H4* → 2 NH2*", "rev-vdW-DF2": [-2.72, 0.23, 11.7, 12.0, 12.2], "r²SCAN+rVV10": [-3.13, 0.28, 11.2, 11.6, 11.9], "optB88-vdW": [-2.89, 0.19, 12.2, 12.4, 12.6], "RPBE": [-2.78, 0.22, 11.8, 12.1, 12.3], "bonds_at_the_saddle": "N–N 1.69 Å", "log10_prefactor": 14.0}, {"step": "N2H4* → NH2NH* + H*", "values": "as above"}, {"step": "N2H4* → N2H4(g)", "rev-vdW-DF2": [1.44, 1.44, 2.5, 5.0, 6.8], "r²SCAN+rVV10": [1.6, 1.6, 0.9, 3.7, 5.6], "optB88-vdW": [1.5, 1.5, 2.0, 4.6, 6.4], "RPBE": [0.61, 0.61, 11.4, 12.4, 13.0], "log10_prefactor": 17.7}], "(Cp)*": [{"step": "(Cp)* → cyclo[CCHCHCHCH]* + H*", "values": "as above"}]}, "the_precursor_alone": {"about": "One dose and purge of the precursor on the clean face at 400 °C, in rev-vdW-DF2's simulation.", "gases_given_off_less_taken_up_per_nm2": {"HfCp2Cl2(g)": -1.1, "H2(g)": 0.85, "C2H2(g)": 0.2, "CpH(g)": 0.019}, "left_on_each_nm2": {"cyclo[CCHCHCHCH]*": 1.0, "HfH(cyclo[CCHCHCHCH])Cl*": 0.73, "Cl*": 0.43, "HfCl4*": 0.23, "CHCC*": 0.2, "Hf(cyclo[CCHCHCHCH])Cl*": 0.12}, "one_of_its_routes": "HfCp2Cl2(g) → 2/3 HfH(cyclo[CCHCHCHCH])Cl* + 1/3 HfCl4* + 4/3 cyclo[CCHCHCHCH]* + 2/3 H2(g)", "steps": [{"step": "HfCp2Cl2(g) → HfCp2Cl2*", "values": "as above"}, {"step": "HfCp2Cl2* → Hf(cyclo[CCHCHCHCH])CpCl2* + H*", "values": "as above"}, {"step": "Hf(cyclo[CCHCHCHCH])CpCl2* → HfCpCl2* + cyclo[CCHCHCHCH]*", "values": "as above"}, {"step": "HfCpCl2* → HfCpCl* + Cl*", "times": "2/3", "values": "as above"}, {"step": "HfCpCl2* → HfCl2* + (Cp)*", "times": "1/3", "note": "Its top is the highest of several saddles.", "rev-vdW-DF2": [0.35, 1.34, -1.3, 1.2, 2.9], "r²SCAN+rVV10": [0.29, 1.34, -1.3, 1.2, 2.9], "optB88-vdW": [0.25, 1.24, -0.2, 2.1, 3.6], "RPBE": [0.53, 1.44, -2.4, 0.3, 2.1], "bonds_at_the_saddle": "Hf–C 2.89 Å", "log10_prefactor": 13.0}, {"step": "HfCl2* + Cl* → HfCl3*", "times": "1/3", "rev-vdW-DF2": [0.12, 0.5, 6.8, 7.8, 8.4], "r²SCAN+rVV10": [0.12, 0.57, 6.0, 7.1, 7.9], "optB88-vdW": [0.18, 0.51, 6.7, 7.7, 8.3], "RPBE": [0.29, 0.67, 5.0, 6.3, 7.1], "bonds_at_the_saddle": "Hf–Cl 3.42 Å", "log10_prefactor": 12.1}, {"step": "HfCl3* + Cl* → HfCl4*", "times": "1/3", "rev-vdW-DF2": [-0.82, 0.4, 7.9, 8.7, 9.2], "r²SCAN+rVV10": [-0.66, 0.51, 6.7, 7.7, 8.3], "optB88-vdW": [-0.76, 0.42, 7.7, 8.5, 9.0], "RPBE": [-0.53, 0.63, 5.5, 6.6, 7.4], "bonds_at_the_saddle": "Hf–Cl 3.70 Å", "log10_prefactor": 12.2}, {"step": "HfCpCl* + cyclo[CCHCHCHCH]* → Hf(cyclo[CCHCHCHCH])CpCl*", "times": "2/3", "values": "as above"}, {"step": "Hf(cyclo[CCHCHCHCH])CpCl* + H* → HfH(cyclo[CCHCHCHCH])CpCl*", "times": "2/3", "values": "as above"}, {"step": "HfH(cyclo[CCHCHCHCH])CpCl* → HfH(cyclo[CCHCHCHCH])Cl* + (Cp)*", "times": "2/3", "values": "as above"}, {"step": "(Cp)* → cyclo[CCHCHCHCH]* + H*", "values": "as above"}, {"step": "2 H* → H2*", "times": "2/3", "values": "as above"}, {"step": "H2* → H2(g)", "times": "2/3", "values": "as above"}]}, "by_thermodynamics": {"about": "Each reactant's most favourable overall reaction by itself or with the film, whatever its rate, among the calculated solids and this network's gases, by rev-vdW-DF2's free energy at 300 °C.", "HfCp2Cl2": {"reaction": "HfCp2Cl2(g) → 1/2 HfC(s) + 7 C(s) + 1/2 HfCl4(g) + 5/2 CH4(g)", "electronic energy, and free energy at 200, 300 and 400 °C with each gas at 1 bar, in eV": {"rev-vdW-DF2": [-3.13, -4.41, -4.64, -4.85], "r²SCAN+rVV10": [-3.16, -4.44, -4.67, -4.88], "optB88-vdW": [-3.21, -4.48, -4.71, -4.93], "RPBE": [-2.53, -3.81, -4.04, -4.25]}, "agreement": "The functionals agree on the sign at 300 °C, where they differ by up to 0.67 eV, or 15% of its mean size."}, "N2H4": {"reaction": "6 HfN(s) + N2H4(g) → 2 Hf3N4(s) + 2 H2(g)", "electronic energy, and free energy at 200, 300 and 400 °C with each gas at 1 bar, in eV": {"rev-vdW-DF2": [-2.04, -2.77, -2.83, -2.89], "r²SCAN+rVV10": [-2.75, -3.48, -3.53, -3.6], "optB88-vdW": [-2.42, -3.15, -3.21, -3.27], "RPBE": [-1.13, -1.86, -1.92, -1.98]}, "agreement": "The functionals agree on the sign at 300 °C, where they differ by up to 1.61 eV, or 56% of its mean size."}}, "decomposition_in_the_gas": {"method": "Single points in Gaussian bases in our DFT code, on PBE0-D3(BJ) structures, for the single steps that a search with the learned potential OrbMol-v2 found likeliest. Saddles have transition-state theory's rates, and bonds that break without one a ceiling, from rejoining at every collision. The rates are for 10 Pa of the vapour in 100 Pa of N2, and are forward ones alone, so less is lost where the products rejoin. Surfaces, chains and routes of several steps aren't counted, and can be far faster. Against 5 measured rates of silanes' and aluminium alkyls' eliminations at high pressure, the rates were off by a mean factor of 18.1 in ωB97M-V, 19.8 in PBE0-D3(BJ) and 86.0 in r²SCAN-D4. As free-energy barriers, in ωB97M-V, 8 differences between them of over 0.2 eV (0.68 on average) were 29% off, and 100% had the right sign. So ωB97M-V missed our pass mark (tenfold, with differences under 50% off and 85% right in sign). No transition metal's rate was checked, nor the slowing at low pressure. These rates aren't in the simulation.", "HfCp2Cl2": {"fastest_at_400_°C": "HfCp2Cl2 → HfCpCl2 + Cp", "log10 of a ceiling on the calculated channels' forward rate per second at 200, 300 and 400 °C": {"ωB97M-V": [-21.7, -14.3, -9.2], "PBE0-D3(BJ)": [-20.1, -13.1, -8.1], "r²SCAN-D4": [-18.5, -11.7, -6.9], "ωB97M(2)": [-23.4, -15.8, -10.4]}}, "N2H4": {"fastest_at_400_°C": "N2H4 → 2 NH2", "doubts": ["The total lacks N2H4 → NHNH + H2, which has no rate but may be faster."], "log10 of a ceiling on the calculated channels' forward rate per second at 200, 300 and 400 °C": {"ωB97M-V": [-16.7, -11.6, -8.0], "PBE0-D3(BJ)": [-16.1, -11.1, -7.6], "r²SCAN-D4": [-13.5, -9.0, -5.9], "ωB97M(2)": [-16.8, -11.7, -8.1], "CCSD(T)": [-15.6, -10.7, -7.3]}}}}, "simulated_growth": {"about": "Simulated every 25 °C. Growth is the metal's atoms a nm² in the last cycle, and counts from 0.15. It's unlimited, as in chemical vapour deposition, if it's over 30 or if a dose of the precursor by itself still deposits over a quarter as much after 200 to 1,900 s of it, on the shared steps, which lack any traps or routes that this cycle's add. That deposit may then still be changing, by tenfold or more. What one reactant deposits otherwise is named at about that share, and etching is a net loss of the metal. Such rates assume an endless supply of gas. Self-limited growth needn't be saturated, since the cycle may clear the residues that stop a reactant by itself. A window is where growth is self-limited, the metal's share of the deposit is within 9 at.% of the film's, the precursor doesn't go on depositing with its residues, and no foreign solid is named. One is named only if it's favoured at the end of every dose (in unlimited growth, of the precursor's), among the elements and the incomplete set of compounds, nearly all binary, that were calculated. The face also has to hold over one atom a nm² of each of its foreign elements, even if only in whole ligands, so a solid may be favoured within a window too. Of several, the one that gains most for each of its atoms is named, though another may be more stable. Here a deposit with over 7 N for 6 Hf is off the film's composition too, since Hf3N4 would otherwise count as HfN. Wherever growth passed those tests as self-limited, up to five cycles were also run with the precursor's dose 100 times as long, and likewise with that of any co-reactant with Al or Zn. The precursor's part of a deposit is its metal, and that co-reactant's is all the rest. Unless that part was then under 4.5 atoms a nm², or under 7.5 times the usual growth, whole runs followed with the dose 10 and 100 times as long, and one that swings gives its mean. A rise from one length to the next is steep if each usual dose's length adds over 0.15 atoms a nm², and over a quarter of the usual growth. Growth doesn't count as self-limited where that part passes 45 atoms a nm² (80 for the precursor on a metal, with a co-reactant of Si or B, or with one of Al or Zn where the precursor alone deposits under 0.15) with or after a steep rise, even if it then levels off. Where the hundredfold dose gave under 45, but over 13.5 and over 22.5 times the usual growth, a dose 1,000 times as long was run too, which counts only if its own rise is steep. All those runs start from the clean face, which a longer dose can poison sooner, so a rise can be missed. The amounts are given up to 400 °C, and not for the further runs. All four functionals put every checked deposition from a halide, a carbonyl or RuO4 too far uphill, by about half of its enthalpy's mean size, so a lack of growth, or etching, may be false even where they agree.", "doubt": "On a nitride the model has only some of the states through which a real cycle may run, and the metal has to lose its halogens and organic ligands before it joins the film. That can decide the outcome, so a lack of growth may be false. In rev-vdW-DF2 a deposit of another composition grows at 425 to 650 °C, which doesn't count as the film. At 425 °C the solids gain 1.3 N for each Hf. Any metal from the precursor by itself grows at this compound face's rates, though it would soon cover the face, so such growth may be false. The precursor's carbon has no sink in the model's main runs, so any that stays shuts the face, and limits the growth by assumption. A lack of deposition by the precursor alone, or a window's upper end, is therefore no sign that it's stable. In the other limit, if its carbon can also become graphite with no barrier, which may be too easy, the precursor alone first goes on depositing at 525 °C in rev-vdW-DF2. Only bare C atoms and chains become graphite, so any other fragments can jam the face, and delay that by over 100 K. Near or below the simulated amounts of NH2*, DFT's layers rebuild the face or react, so their saturation is unsure, and a real face may go on reacting.", "rev-vdW-DF2": {"outcomes": {"50 to 150 °C": "no growth of HfN", "175 °C": "no growth of HfN, with solid C favoured", "200 to 400 °C": "no growth of HfN", "425 to 600 °C": "self-limited growth, off the film's composition", "625 to 650 °C": "self-limited growth, off the film's composition; the precursor by itself deposits more if its residues can form HfC"}, "°C": [100, 150, 200, 250, 300, 350, 400], "Hf in a cycle": [0, 0, 0, 0, 0, 0, 0.092], "N in a cycle": [0, 0, 0, 0, 0, 0.0052, 0.12], "Hf from the precursor alone, with no sink for its carbon": [0, 0, 0, 0, 0, 0, 0], "Hf from the precursor alone, if its residues can form solids, and its carbon graphite, with no barrier": [0, 0, 0, 0, 0, 0, 0], "C left in broken ligands by its first dose": [7.3, 7.4, 7.3, 7.5, 8.2, 9.9, 10], "at_400_°C_where_the_cycles_give_no_growth": {"left_on_each_nm2": {"Hf(cyclo[CCHCHCHCH])(NH)Cl*": 1.6, "HfH(cyclo[CCHCHCHCH])(NH)*": 0.41, "cyclo[CCHCHCHCH]*": 0.33}, "most_limiting_step": "Cl* + H* → HCl(g), in the dose and purge of N2H4. Its barrier on the bare face is 2.85 eV. Made ten times faster both ways, it raises the growth a few cycles later from 0.092 to 0.17, the most of 40 tried that pile up no residue. Over the last 20 of 200 more cycles the mean growth is 0.17 with that haste, and 0.092 without."}}, "r²SCAN+rVV10": {"outcomes": {"50 to 175 °C": "no growth of HfN", "200 to 350 °C": "no growth of HfN, with solid C favoured", "375 to 475 °C": "no growth of HfN", "500 to 650 °C": "self-limited growth, off the film's composition"}, "°C": [100, 150, 200, 250, 300, 350, 400], "Hf in a cycle": [0, 0, 0, 0, 0, 0, 0.0082], "N in a cycle": [0, 0, 0, 0, 0, 0, 0.011], "Hf from the precursor alone, with no sink for its carbon": [0, 0, 0, 0, 0, 0, 0], "Hf from the precursor alone, if its residues can form solids, and its carbon graphite, with no barrier": [0, 0, 0, 0, 0, 0, 0], "still_changing_in_the_last_cycle": "400 °C", "C left in broken ligands by its first dose": [7.4, 7.4, 7.4, 9.2, 11, 11, 11], "at_400_°C_where_the_cycles_give_no_growth": {"left_on_each_nm2": {"Hf(cyclo[CCHCHCHCH])(NH)Cl*": 2.3, "NH*": 1.5, "NH2*": 0.12, "H*": 0.062}, "most_limiting_step": "Cl* + H* → HCl(g), in the dose and purge of N2H4. Its barrier on the bare face is 3.38 eV. Made ten times faster both ways, it raises the growth a few cycles later from 0.011 to 0.018, the most of 38 tried that pile up no residue. Over the last 20 of 200 more cycles the mean growth is 0.018 with that haste, and 0.01 without."}}, "optB88-vdW": {"outcomes": {"50 to 150 °C": "no growth of HfN", "175 °C": "no growth of HfN, with solid C favoured", "200 to 225 °C": "no growth of HfN", "250 to 300 °C": "no growth of HfN, with solid C favoured", "325 to 400 °C": "no growth of HfN", "425 to 650 °C": "self-limited growth, off the film's composition"}, "°C": [100, 150, 200, 250, 300, 350, 400], "Hf in a cycle": [0, 0, 0, 0, 0, 0, 0.076], "N in a cycle": [0, 0, 0, 0, 0, 0, 0.1], "Hf from the precursor alone, with no sink for its carbon": [0, 0, 0, 0, 0, 0, 0], "Hf from the precursor alone, if its residues can form solids, and its carbon graphite, with no barrier": [0, 0, 0, 0, 0, 0, 0], "still_changing_in_the_last_cycle": "350 °C", "C left in broken ligands by its first dose": [7.4, 7.3, 7.3, 7.9, 9.4, 10, 11], "at_400_°C_where_the_cycles_give_no_growth": {"left_on_each_nm2": {"Hf(cyclo[CCHCHCHCH])(NH)Cl*": 1.9, "HfH(cyclo[CCHCHCHCH])(NH)*": 0.36, "Cl*": 0.097, "NH*": 0.096}, "most_limiting_step": "Cl* + H* → HCl(g), in the dose and purge of N2H4. Its barrier on the bare face is 3.08 eV. Made ten times faster both ways, it raises the growth a few cycles later from 0.076 to 0.12, the most of 35 tried that pile up no residue. Over the last 20 of 200 more cycles the mean growth is 0.12 with that haste, and 0.076 without."}}, "RPBE": {"outcomes": {"50 to 225 °C": "no growth of HfN", "250 to 325 °C": "no growth of HfN, with solid C favoured", "350 to 650 °C": "no growth of HfN"}, "°C": [100, 150, 200, 250, 300, 350, 400], "Hf in a cycle": [0, 0, 0, 0, 0, 0, 0], "N in a cycle": [0, 0, 0, 0, 0, 0, 0], "Hf from the precursor alone, with no sink for its carbon": [0, 0, 0, 0, 0, 0, 0], "Hf from the precursor alone, if its residues can form solids, and its carbon graphite, with no barrier": [0, 0, 0, 0, 0, 0, 0], "C left in broken ligands by its first dose": [0.93, 0.92, 0.92, 1.0, 1.6, 2.0, 1.8], "at_400_°C_where_the_cycles_give_no_growth": {"left_on_each_nm2": {"Cl*": 1.9, "NH*": 0.51}, "most_limiting_step": "The face is still slowly filling with Cl, of which the doses remove less than they bring."}}, "rev-vdW-DF2, if every adsorbate crowds every other": {"50 to 250 °C": "no growth of HfN", "275 to 400 °C": "no growth of HfN, with solid C favoured", "425 to 600 °C": "self-limited growth, off the film's composition", "625 to 650 °C": "self-limited growth, off the film's composition; the precursor by itself deposits more if its residues can form HfC"}, "rev-vdW-DF2, if a metal atom can join or leave the film with one halogen, as at a kink": {"50 to 150 °C": "no growth of HfN", "175 °C": "no growth of HfN, with solid C favoured", "200 to 400 °C": "no growth of HfN", "425 to 600 °C": "self-limited growth, off the film's composition", "625 to 650 °C": "self-limited growth, off the film's composition; the precursor by itself deposits more if its residues can form HfC"}}, "one_simulated_cycle": {"about": "Cycle 32 of rev-vdW-DF2's simulation at 425 °C, on each nm². Only the largest amounts are given.", "doses": [{"dose": "HfCp2Cl2", "gases_given_off_less_taken_up": {"H2(g)": 0.41, "C2H2(g)": 0.29, "HfCp2Cl2(g)": -0.2}, "left_after_its_purge": {"Hf(cyclo[CCHCHCHCH])(NH)Cl*": 1.8, "CHCC*": 0.3, "cyclo[CCHCHCHCH]*": 0.19, "HfH(cyclo[CCHCHCHCH])Cl*": 0.14, "Cl*": 0.12, "Hf(cyclo[CCHCHCHCH])Cl*": 0.052}, "change_in_solids": {}}, {"dose": "N2H4", "gases_given_off_less_taken_up": {"NH3(g)": 2500000, "N2H4(g)": -2000000, "N2(g)": 790000, "H2(g)": 310000, "HCl(g)": 0.39, "CH3CCH(g)": 0.3, "NHNH(g)": 0.092}, "left_after_its_purge": {"Hf(cyclo[CCHCHCHCH])(NH)Cl*": 1.5, "HfH(cyclo[CCHCHCHCH])(NH)*": 0.31, "cyclo[CCHCHCHCH]*": 0.27, "Cl*": 0.22}, "change_in_solids": {"Hf3N4(s)": 0.064}}]}, "simulated_window_up_to_400_°C": {"rev-vdW-DF2": "none", "r²SCAN+rVV10": "none", "optB88-vdW": "none", "RPBE": "none", "agreement": "No functional has one.", "rev-vdW-DF2, if every adsorbate crowds every other": "none", "rev-vdW-DF2, if the steps whose tops weren't found have no barrier": "none", "rev-vdW-DF2, if a metal atom can join or leave the film with one halogen, as at a kink": "none"}}